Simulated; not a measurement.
{"formula": "Sc3Cu", "space_group": "Cmcm", "property": "electric field gradients and quadrupole couplings", "method": {"name": "r²SCAN", "program": "dft", "known_error": "In our tests on 74 crystals, none a known magnet or with a U, 83 quadrupole couplings lay typically 10% from the measured ones, but small ones can be far off, and in four salts with nearly degenerate d orbitals Fe's Mössbauer splittings were mostly 1.6 to 3 times too large."}, "notes": ["The gradients are for atoms at rest. Vzz is the tensor's principal value of largest size. A coupling is the size of eQVzz/h, for the isotope's tabulated quadrupole moment Q (Stone, IAEA, INDC(NDS)-0833, 2021). A site's number counts its element's sites in the structure's order.", "The gradients are those of the magnetic state, whose order, uneven filling of the orbitals or slight distortion can give a site a gradient or an asymmetry that the structure's symmetry forbids. Where it makes a site's atoms differ, the largest is given. An NQR line leaves out the hyperfine field of that order, which would split it."], "caution": "Some of these results are doubtful; see the notes after them.", "structure": {"cell": {"a": 3.345, "b": 11.47, "c": 8.875}, "sites": [["Sc", "4c", 0, 0.0645, 0.25], ["Sc", "8f", 0, 0.3642, 0.0603], ["Cu", "4c", 0, 0.7515, 0.25]], "relaxed_in": "r²SCAN", "starting_structure": "a calculated one from the Alexandria database"}, "values": {"sites": {"Sc1": {"Vzz_1e21_V_per_m2": 0.93, "asymmetry": 0.51, "isotope": "45Sc", "quadrupole_coupling_size_MHz": 4.97, "highest_NQR_line_MHz": 1.04}, "Sc2": {"Vzz_1e21_V_per_m2": -1.2, "asymmetry": 0.42, "isotope": "45Sc", "quadrupole_coupling_size_MHz": 6.36, "highest_NQR_line_MHz": 1.34}, "Cu": {"Vzz_1e21_V_per_m2": 5.25, "asymmetry": 0.15, "Vzz_axis": "along a", "isotope": "63Cu", "quadrupole_coupling_size_MHz": 27.9, "highest_NQR_line_MHz": 14.0}}}, "ground_state": {"method": "r²SCAN", "program": "dft", "energy_above_hull_meV_per_atom": 49, "magnetic_order": "ferromagnetic", "kind_of_order_is_decided_in_this_method": false}, "notes_on_the_results": {"notes": ["By Löwdin's projections, Cu's d orbitals hold 9.66 electrons, and dxy + dx²−y² − (dxz + dyz)/2 − dz² is −0.01, with z along the axis of Vzz. These counts move charge from anions to cations, so they compare only between sites with like neighbours, and to about 0.03 electron. A positive imbalance makes Vzz more positive, but uneven p orbitals, which aren't counted, often outweigh it.", "At Sc1 and Sc2, a coarser mesh of k-points may change the gradient by up to a quarter, or by 0.04 × 10²¹ V/m² where it is small.", "The remaining notes are on the crystal's structure and ground state.", "Another structure of this formula, one from Alexandria in space group Pnma, lies 29 meV per atom below the crystal.", "The magnetic order is undecided, since the lowest states are too close to rank with confidence. DFT often gives a metal weak moments that the real one lacks, so this one's may not be real."]}, "run_times": {"this_property": ["r²SCAN single point with electric field gradients, 2 runs (8 atoms, spin-polarised): 59 s (1,176 k-points) and 2.4 min (2,304 k-points) on 16 vCPUs (AMD EPYC).", "r²SCAN single point (8 atoms, 640 k-points, spin-polarised): 44 s on 16 vCPUs (AMD EPYC).", "Together these used 65 vCPU-minutes."]}}